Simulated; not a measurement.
{"formula": "GaSBr", "space_group": "Pmn2_1", "property": "band gap", "method": {"name": "HSE06, without phonons or spin–orbit coupling, but for the values that name the coupling", "program": "dft", "known_error": "In our tests on 150 semiconductors to which it gave 1 to 4 eV, HSE06 missed the measured gap by 0.3 eV on average, and was up to about 1 eV too narrow in ionic ones."}, "notes": ["Coordinates of k are in the reciprocal axes of the conventional cell."], "structure": {"cell": {"a": 3.69, "b": 7.8, "c": 5.276}, "sites": [["Ga", "2a", 0, 0.1217, 0], ["S", "2a", 0, 0.872, 0.2341], ["Br", "2a", 0, 0.366, 0.236]], "relaxed_in": "r²SCAN+rVV10", "starting_structure": "a calculated one from the Alexandria database"}, "values": {"band_gap_eV": 3.31, "gap_type": "indirect", "valence_top_at": "zone-boundary point k = (0, 0.5, 0)", "conduction_bottom_at": "Γ", "least_direct_gap_eV": 3.36, "least_direct_gap_at": "Γ", "band_gap_with_spin_orbit_eV": 3.3}, "ground_state": {"method": "r²SCAN+rVV10", "program": "dft", "energy_above_hull_meV_per_atom": 0, "band_gap_eV": 2.6, "magnetic_order": "none"}, "notes_on_the_results": {"notes": ["The gap with spin–orbit coupling is HSE06's, less the 0.01 eV that the coupling takes from the gap in r²SCAN on this structure."]}, "run_times": {"this_property": ["HSE06 single point with band energies (6 atoms, 72 k-points, bands at 2 k-points): 12 s on 16 vCPUs (Intel Xeon).", "r²SCAN single point, 2 runs (6 atoms): 8 s (60 k-points) and 16 s (240 k-points) on 4 vCPUs (Intel Xeon).", "r²SCAN single point with band energies, 2 runs (6 atoms, 60 k-points): 8 s (bands at 8 k-points) and 13 s (bands at 90 k-points) on 4 vCPUs (Intel Xeon).", "r²SCAN+SOC single point with band energies (6 atoms, 60 k-points, with a search for the band edges over many further k-points): 26 s on 16 vCPUs (Intel Xeon).", "Together these used 13 vCPU-minutes.", "Of these, the runs added for a study of the band edges with spin–orbit coupling (methods run: r²SCAN, r²SCAN+SOC) used 9.9 vCPU-minutes.", "A calculation may also rest on runs that weren't added for it."]}}